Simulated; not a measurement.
{"formula": "Sc2SnO2", "space_group": "I4/mmm", "property": "Mössbauer parameters", "of": {"nucleus": "119Sn"}, "method": {"name": "r²SCAN", "program": "dft", "known_error": "In our tests its isomer shifts missed 27 measured ones by 0.12 mm/s on average, and its splittings were typically a quarter off, and too large for tin(II)."}, "notes": ["The parameters are for atoms at rest. Velocities are for the γ ray of 23.87 keV. The splitting has the sign of eQVzz, for the excited level's tabulated quadrupole moment Q of −132 mb (Stone, IAEA, INDC(NDS)-0833, 2021).", "The isomer shift is against CaSnO₃ or SnO₂, from the density at the nucleus by a straight line that is fitted to the measured shifts of 27 sites. How well it ranks similar crystals hasn't been tested.", "Spin–orbit coupling is left out, which can move the gradients at and beside Sn. In our tests it moved some heavy elements' by next to nothing, and Bi's in Bi₂Se₃ by over half."], "values": {"sites": {"Sn": {"isomer_shift_mm_per_s": 2.26, "quadrupole_splitting_mm_per_s": 2.66, "Vzz_1e21_V_per_m2": -32.1, "asymmetry": 0, "Vzz_axis": "along c"}}}, "structure": {"cell": {"a": 3.577, "c": 13.345}, "sites": [["Sc", "4e", 0, 0, 0.3259], ["Sn", "2a", 0, 0, 0], ["O", "4d", 0, 0.5, 0.25]], "relaxed_in": "r²SCAN", "starting_structure": "a calculated one from the Alexandria database"}, "ground_state": {"method": "r²SCAN", "program": "dft", "energy_above_hull_meV_per_atom": 82, "magnetic_order": "none"}, "notes_on_the_results": {"notes": ["By Löwdin's projections, Sn's valence shell holds 1.63 s and 3.08 p electrons, of which the p orbital along the axis of Vzz holds 1.32 electrons, and the two across it 0.88 each on average. These counts move charge from anions to cations, so they compare only between sites with like neighbours, and to about 0.03 electron. In our tests such counts followed large changes of a gradient, but not always those of about 10%. In a few test crystals an s electron was worth about +3.6 mm/s of shift, and a p electron −0.4."]}, "run_times": {"this_property": ["r²SCAN single point with electric field gradients, 2 runs (5 atoms): 11 s (2,352 k-points) and 19 s (4,608 k-points) on 4 vCPUs (AMD EPYC).", "r²SCAN single point (5 atoms, 1,125 k-points): 7 s on 4 vCPUs (AMD EPYC).", "Together these used 2.5 vCPU-minutes."]}}